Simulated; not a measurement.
{"formula": "Mg4MnTe5", "space_group": "I-4", "property": "relaxed structure and formation energy", "method": {"name": "r²SCAN+rVV10", "program": "dft", "known_error": "On compounds with a large volume per atom in our tests, it missed measured formation enthalpies by 0.06 eV per atom and volumes by 1.7% on average. Its competing phases and elements may have used any of our builds. Put on one zero, their energies agreed within 0.13 meV per atom in nine of ten, but about one magnetic run in fifty ended in another state."}, "notes": ["A learned potential took the relaxation's first steps, and DFT finished it. No distortion of lower symmetry was looked for, except any that an order of spins or orbitals brings, so the crystal may be unstable against one.", "The values with spin–orbit coupling rest on a further run, with no atom moved and the spins started along c. All the others leave it out.", "The hull is built from a list of measured and predicted phases of these elements, in the same method. Most of those were relaxed by a learned potential and then loosely by DFT, which in a few left the potential's cell as it was.", "In our tests the cohesive energies of 22 transition metals missed by 0.4 eV per atom on average, and a compound carries its elements' errors in proportion.", "A label such as Te1 counts that element's sites, in the structure's order.", "The formation energy is relative to hcp Mg, antiferromagnetic δ-Mn (lower in r²SCAN+rVV10 than its usual form) and trigonal Te.", "Our list of phases has no other structure of this formula, so none was compared.", "Its gap is called direct or indirect in the zone of the magnetic cell, which is twice as large as the crystal's primitive cell and folds its bands.", "Without a U, the gap in r²SCAN+rVV10 of a compound with moments on an open d shell can be several times too narrow.", "With spin–orbit coupling a gap in r²SCAN+rVV10 is usually too narrow, so it needn't be nearer the real one than the gap without.", "r²SCAN+rVV10 can choose the wrong magnetic order, or give one to a crystal that really has none."], "caution": "Some of these results are doubtful; see the notes after them.", "structure": {"cell": {"a": 10.139, "c": 6.414}, "sites": [["Mg", "8g", 0.1003, 0.299, 0.4995], ["Mn", "2a", 0, 0, 0], ["Te", "2c", 0, 0.5, 0.25], ["Te", "8g", 0.0981, 0.8026, 0.7545]], "relaxed_in": "r²SCAN+rVV10", "before_relaxation": {"source": "a calculated one, made by putting other elements into a structure from the Materials Project or the Crystallography Open Database and relaxing it with the learned potential PET-OMat", "space_group": "I-4", "cell": {"a": 10.235, "c": 6.473}, "sites": [["Mg", "8g", 0.1004, 0.2981, 0.4989], ["Mn", "2a", 0, 0, 0], ["Te", "2c", 0, 0.5, 0.25], ["Te", "8g", 0.0971, 0.8035, 0.7571]]}}, "values": {"formation_energy_eV_per_atom": -0.925, "energy_above_hull_meV_per_atom": 11, "cohesive_energy_eV_per_atom": 3.25, "band_gap_eV": 2.63, "gap_is_direct": true, "least_direct_gap_eV": 2.63, "density_g_per_cm3": 3.98, "volume_Å3_per_atom": 32.96, "magnetic_order": "antiferromagnetic", "kind_of_order_is_decided_in_this_method": true, "net_moment_μB_per_formula_unit": 0.0, "formation_energy_with_spin_orbit_eV_per_atom": -0.916, "band_gap_with_spin_orbit_eV": 2.42, "dimensions_of_bonding": 3, "is_polar": false, "nearest_neighbours_Å": {"Mn–Te": 2.73, "Mg–Te": 2.78}, "neighbours": {"Mg": "4 Te (1 at 2.78 and 3 at 2.79 Å) [MgTe₄ tetrahedron]", "Mn": "4 Te at 2.73 Å [MnTe₄ tetrahedron]", "Te1": "4 Mg at 2.78 Å", "Te2": "1 Mn at 2.73 Å and 3 Mg at 2.79 Å"}, "lowest_mixture_of_other_formulas": [{"formula": "MgTe", "space_group": "P6_3mc", "share_of_atoms": 0.8, "formation_energy_eV_per_atom": -1.029, "structure_is_from": "the Materials Project"}, {"formula": "MnTe", "space_group": "P4/nmm", "share_of_atoms": 0.2, "formation_energy_eV_per_atom": -0.568, "structure_is_from": "our own calculations"}], "energy_above_that_mixture_meV_per_atom": 11}, "notes_on_the_results": {"notes": ["Through its 4 Te, Mg shares corners with 9 Mg (Mg–Te–Mg 108 to 110°) and 3 Mn. Through its 4 Te, Mn shares corners with 12 Mg.", "The MnTe in the mixture lies 12 meV per atom below its usual form, which is in space group P6_3/mmc (COD 1537607).", "Its band edges weren't searched for again with spin–orbit coupling, so its gap with that may be too wide."]}, "run_times": {"relaxation_and_ground_state": ["r²SCAN+rVV10 single point, 3 runs (spin-polarised): from 10 s (10 atoms, 32 k-points, light settings) to 16 s (20 atoms, 16 k-points, light settings) on 4 vCPUs (AMD EPYC), summing to 41 s.", "r²SCAN+rVV10 single point, 4 runs (spin-polarised): from 9 s (20 atoms, 16 k-points, light settings) to 23 s (20 atoms, 80 k-points) on 16 vCPUs (AMD EPYC), summing to 55 s.", "r²SCAN+rVV10 relaxation (10 atoms, 32 k-points, spin-polarised, 4 steps): 12 s on 16 vCPUs (AMD EPYC).", "r²SCAN+rVV10 single point with band energies, 3 runs (20 atoms, spin-polarised): from 17 s (8 k-points, bands at 9 k-points) to 38 s (80 k-points, bands at 27 k-points) on 16 vCPUs (AMD EPYC), summing to 84 s.", "r²SCAN+rVV10+SOC single point with band energies (20 atoms, 8 k-points, bands at 9 k-points): 3.2 min on 16 vCPUs (AMD EPYC).", "Together these used 94 vCPU-minutes."]}}